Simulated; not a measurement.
{"formula": "RaZn2Si2O7", "space_group": "Cmcm", "property": "orbital make-up of the electronic states", "method": {"name": "r²SCAN, with Löwdin's projections of the states", "program": "our DFT code", "known_error": "In our tests on 61 crystals, our DFT code and VASP agreed within 0.05 eV on a centre and 1 point on a share nine times in ten, but another choice of orbitals often changes a share by 10 to 60% of itself, and typically moves a centre by 0.1 eV, or by 0.3 for an early metal's d and 0.7 for a metal's p."}, "notes": ["Our DFT code projects the states on free atoms' orbitals, made orthogonal by Löwdin's method, and our own script averages over energy, so counts and shares are approximate.", "A shell's centre is the mean energy of the middle 80% of its filled states, over all its element's atoms, and its marks are the means around their 10% and 90% points. Its count includes its share of the bonds, so a formally empty shell has one too.", "What a shell has below the lowest energy that is counted, as in the 2s bands of N, O and F, is left out, so its count can be short.", "In our tests against measurement (in arXiv:1505.05245 and arXiv:2007.11150), r²SCAN put the d states of Zn and Cd 1.6 to 3.2 eV too high.", "Energies are from the valence-band top, and states are counted down to −12 eV, or −17 for Zn 3d. A shell may have gaps between its marks, so its centre is a mean and needn't be a level. Weight in a distant band can pull a mark far out, and the centre too.", "The shares of the highest filled and the lowest empty state are means over any states that are degenerate with them. Those within 0.3 eV can differ, since a flatter band nearby can outweigh that state.", "The empty d shell of Ra is projected on for the shares, and not for the counts.", "The d shell of Ra is wide enough to take in part of the neighbours' states, so its weight in the filled states can be too high.", "The values leave out spin–orbit coupling.", "The remaining notes are on the crystal's structure and ground state.", "Nearly all the compounds of Ra from which the hull is built are copies of like elements' compounds, so a missing competing phase is likelier than usual.", "The gap in r²SCAN is typically 20 to 30% too narrow, by our tests."], "caution": "Some of these results are doubtful; see the notes after them.", "values": {"filled_shells": {"Zn 3d": {"electrons_per_atom": 9.9, "centre_eV": -3.97, "lower_mark_eV": -5.2, "upper_mark_eV": -1.7}, "Si 3p": {"electrons_per_atom": 0.9, "centre_eV": -4.19, "lower_mark_eV": -6.7, "upper_mark_eV": -1.6}, "O 2p": {"electrons_per_atom": 5.3, "centre_eV": -2.7, "lower_mark_eV": -5.9, "upper_mark_eV": -0.6}}, "shares_within_0.3_eV_of_the_valence_band_top_percent": {"O 2p": 84, "Zn 3d": 13, "Ra 6d": 1, "the rest": 2}, "shares_within_0.3_eV_of_the_conduction_band_bottom_percent": {"O 2p": 4, "Ra 6d": 1, "the rest": 95}, "shares_of_the_highest_filled_state_percent": {"O 2p": 84, "Zn 3d": 13, "the rest": 3}, "shares_of_the_lowest_empty_state_percent": {"O 2p": 1, "Ra 6d": 1, "the rest": 98}}, "structure": {"cell": {"a": 13, "b": 7.815, "c": 6.762}, "sites": [["Ra", "4c", 0, 0.2595, 0.25], ["Zn", "8e", 0.2291, 0, 0], ["Si", "8g", 0.1194, 0.7064, 0.25], ["O", "4c", 0, 0.6255, 0.25], ["O", "8g", 0.1919, 0.5337, 0.25], ["O", "16h", 0.1343, 0.1873, 0.549]], "relaxed_in": "r²SCAN", "starting_structure": "a guess, made by putting other elements into another crystal's structure, with its cell estimated from like compounds, by learned potentials and a fit to DFT's volumes"}, "ground_state": {"method": "r²SCAN", "program": "our DFT code", "energy_above_hull_meV_per_atom": 0, "magnetic_order": "none"}, "notes_on_the_results": {"notes": ["The rest of the states lies in shells that aren't named, such as most elements' outer s, or in no orbital, as between the atoms. At the conduction-band bottom it is so large that the named shells are a poor description. Most metals' empty p shells aren't projected on, so their neighbours' counts and shares take in part of that weight."]}, "run_times": {"this_property": ["Our DFT code, r²SCAN single point with density of states, 2 runs (24 atoms, 4×4×4 k-mesh, 648-point k-mesh for the density of states): 45 to 60 s each on 16 vCPUs (Intel Xeon).", "Of these, the runs added for the analysis of the shells (methods run: r²SCAN) used 12 vCPU-minutes.", "Of these, the runs added for the analysis of the band edges (methods run: r²SCAN) used 16 vCPU-minutes.", "A calculation may also rest on runs that weren't added for it."]}}